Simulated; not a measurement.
{"step": "CHC* → C2* + H*", "face": "MnP-type RhSi(011)", "about": "Part of a network of reactions for the thermal atomic layer deposition of RhSi on itself. The slab was cut from the crystal at rev-vdW-DF2's lattice (a = 5.570, b = 3.107, c = 6.393 Å), and is 7.0 Å thick, with its lowest 50% of atoms held and Si outermost. In rev-vdW-DF2 it had the lowest surface energy of 38 endings of 9 low-index faces that aren't polar, each in its smallest cell, at chemical potentials midway between those of the film's equilibria with its two neighbouring solids. In rev-vdW-DF2's tests of this slab with Cl, CO and an adatom, a finer k-mesh than the energies' moved an energy of adsorption by up to 0.02 eV (1.2%), and more held layers by 0.05 eV (3.8%), where the percentages are of those energies' mean size. The film is taken to be this form of the crystal, though it may grow in another, or be amorphous.", "method": "Plane-wave PAW DFT in our DFT code. rev-vdW-DF2 made the structures and vibrations, from starts that learned potentials proposed, and r²SCAN+rVV10, optB88-vdW and RPBE are single points on those structures. optB88-vdW is close kin to rev-vdW-DF2, so their agreement shows little, and RPBE has no dispersion, so it binds large fragments too weakly. A star marks what is adsorbed. Each fragment is alone in its cell on a clean face, where a film that grows is crowded and rough. Energies are electronic, with no zero-point energy unless they say so. The slab is Rh48Si48, with its lowest 48 atoms held, in a cell of 1.58 nm² by 22.5 Å, with a dipole correction. Its k-mesh is 2×2 shifted for structures and 2×2 shifted for energies, which are extrapolated from a Gaussian smearing of 0.2 eV. Each energy had a search for lower electronic states. rev-vdW-DF2's also tested for a magnet, and the other methods have spin only where it found one. Wavenumbers are with the slab held still, so by the reduced mass the stretch of a bond to one of its atoms is too low, by up to about half where that atom is much the lighter. Reactants and products are each at their lowest found, and apart, from runs that aren't among those timed here. Atoms count as bonded within 1.22 times the sum of their covalent radii plus 0.1 Å, and hollows of different stacking aren't told apart.", "search": "The learned potential PET-MAD began 18 scans and 40 guesses with the bonds half made, and refined the lowest, which it also tried at 24 other places. Another learned potential climbed from 32 copies of the lowest tops. DFT tried 3 of the lowest paths, and a lower one may exist. Moves between sites and conformers are taken to be faster than the step. One calculator jumped between all these structures, which is the likely cause of any warning on its trajectory's energy.", "known_errors": ["Against 15 barriers of small molecules on Ru, Rh, Ir and NiAl, derived from measurements (three are those of functionals that match molecular beams, one of them RPBE), the mean absolute error was 0.41 eV (46% of the mean size) in rev-vdW-DF2, 0.50 (55%) in r²SCAN+rVV10, 0.35 (39%) in optB88-vdW and 0.16 (18%) in RPBE. On average rev-vdW-DF2 put the 7 from the gas 0.56 eV (77%) too low, the 5 splittings on the surface 0.29 eV (31%) too low and the 3 recombinations 0.28 eV (22%) too high. In rev-vdW-DF2, 29 differences between them of over 0.2 eV (0.87 on average) were 58% off, and 86% had the right sign. So rev-vdW-DF2 missed our pass mark (0.2 eV and 25%, with differences under 50% off and 85% right in sign). RPBE met it. Trends between faces are barely tested. No measured case had a halogen, a precursor or a large ligand, or was on Mo or a silicide.", "A random 162 steps were searched again on PET-MAD alone, about three times as hard and from another seed. In rev-vdW-DF2 its top was over 0.1 eV lower (about 14% of a typical barrier) in 24, and that much higher in 11. Only 10 of the lower ones were converged saddles that lead to the products, and those were at most 0.5 eV lower.", "As a test of the program alone, VASP made r²SCAN+rVV10 single points on the same structures for 1099 steps of smaller fragments without spin. Its barriers differed from our DFT code's by a mean 0.004 eV (0.6% of their mean size), and by at most 0.03."], "outcome": "The top is a saddle that was converged on DFT's forces, with a negative curvature along its mode. DFT relaxations from its two sides gave the structures before and after it. Those could stop at 0.05 eV/Å, so either may be a shelf and no true minimum.", "top_above_the_reactants_eV": {"rev-vdW-DF2": 1.83, "r²SCAN+rVV10": 1.9, "optB88-vdW": 1.82, "RPBE": 1.9, "range": "0.08 eV, 4% of their mean size (0.08 eV without RPBE)"}, "reaction_energy_eV": {"rev-vdW-DF2": 0.9, "r²SCAN+rVV10": 0.84, "optB88-vdW": 0.81, "RPBE": 0.87, "range": "0.09 eV, 11% of their mean size (0.09 eV without RPBE)", "signs": "agree"}, "rates": {"about": "By transition-state theory, at kT/h over the highest in free energy of the top and the two sides, with no tunnelling, diffusion or count of equivalent paths. Where two fragments meet, a constant is per site, and is to be multiplied by both coverages. The adsorbate's atoms vibrate harmonically on a rigid slab, with imaginary modes and those under 50 cm⁻¹ raised to that, which understates the entropy of what is loosely bound.", "°C": [200, 300, 400], "forward": {"rev-vdW-DF2_zero_point_change_to_the_top_eV": -0.16, "rev-vdW-DF2_prefactor_over_the_top_at_300_°C_per_s": "1.5e+13", "log10_rate_constant_per_s": {"rev-vdW-DF2": [-4.6, -1.4, 0.8], "r²SCAN+rVV10": [-5.4, -2.1, 0.3], "optB88-vdW": [-4.5, -1.4, 0.9], "RPBE": [-5.4, -2.1, 0.2], "range": [0.9, 0.7, 0.7], "range_without_RPBE": [0.9, 0.7, 0.6]}}, "backward": {"rev-vdW-DF2_zero_point_change_to_the_top_eV": -0.06, "rev-vdW-DF2_prefactor_over_the_top_at_300_°C_per_s": "6.4e+12", "log10_rate_constant_per_s": {"rev-vdW-DF2": [3.6, 5.2, 6.4], "r²SCAN+rVV10": [2.1, 4.0, 5.3], "optB88-vdW": [2.6, 4.4, 5.7], "RPBE": [2.4, 4.2, 5.5], "range": [1.5, 1.2, 1.1], "range_without_RPBE": [1.5, 1.2, 1.1]}}}, "in_rev-vdW-DF2": {"apart": {"CHC*": "C to 2 Rh and 1 Si; C to 1 Rh and 1 Si", "C2*": "C to 2 Rh and 1 Si (×2)", "H*": "H to 1 Si"}, "along_the_path": {"before": {"eV_against_the_top_on_the_structures_mesh": -1.83, "parting_C2–H3_Å": 1.09, "bonded": "C to 2 Rh and 1 Si; C to 1 Rh and 1 Si"}, "top": {"eV_against_the_top_on_the_structures_mesh": 0.0, "parting_C2–H3_Å": 1.57, "bonded": "C to 2 Rh and 1 Si; C to 1 Rh and 1 Si; H to 1 Rh"}, "after": {"eV_against_the_top_on_the_structures_mesh": -0.77, "parting_C2–H3_Å": 2.82, "bonded": "C to 2 Rh and 1 Si (×2); H to 2 Rh"}}, "at_the_top": {"bonds_to_the_slab_Å": {"C1–Si(s)": [1.8], "C1–Rh(s)": [2.12, 2.43], "C2–Si(s)": [1.84], "C2–Rh(s)": [2.19], "H3–Rh(s)": [1.67]}, "own_bonds_Å": {"C1–C2": 1.36}, "bader_charge_e": -1.68, "bader_charges_e": {"C1": -0.91, "C2": -0.8, "H3": 0.03}, "work_function_eV": {"clean": 4.84, "with_it": 4.84}, "d_band_centre_of_the_bonded_atoms_when_clean_eV": -2.06, "largest_move_of_a_slab_atom_Å": 0.47, "wavenumbers_cm-1": "1017i 167 387 406 488 596 665 1369 1626", "structure_Å": "C1 0.00 0.00 1.13; C2 -1.29 -0.39 1.29; H3 -2.26 0.81 0.99; Rh(s) -1.58 0.81 -0.53; Rh(s) 0.35 -1.20 -0.59; Si(s) 0.86 1.31 0.25; Si(s) -1.98 -1.79 0.31"}}, "run_times": ["a search for a fragment's poses with the learned potential PET-MAD (99 atoms): 221 s on 16 vCPUs (AMD EPYC).", "a search for a step's saddles with the learned potential PET-MAD (99 atoms): 912 s on 16 vCPUs (Intel Xeon).", "rev-vdW-DF2 search for a saddle and its ends in our DFT code, with the learned potential PET-MAD choosing the steps, 2 runs (99 atoms): 380 to 1,025 s each on 16 vCPUs (AMD EPYC).", "rev-vdW-DF2 relaxation of a slab in our DFT code (96 atoms): 34 s on 16 vCPUs (AMD EPYC).", "rev-vdW-DF2 single point on a slab in our DFT code, with a search for lower electronic states, 3 runs (96 to 99 atoms): 20 to 365 s each on 16 vCPUs (AMD EPYC).", "r²SCAN+rVV10 single point on a slab in our DFT code, with a search for lower electronic states, 2 runs (96 to 99 atoms): 98 to 172 s each on 16 vCPUs (AMD EPYC).", "optB88-vdW single point on a slab in our DFT code, with a search for lower electronic states, 2 runs (96 to 99 atoms): 34 s each on 16 vCPUs (AMD EPYC).", "RPBE single point on a slab in our DFT code, with a search for lower electronic states, 2 runs (96 to 99 atoms): 19 to 26 s each on 16 vCPUs (AMD EPYC).", "searches for saddles and their ends with a learned potential, and not DFT (99 atoms): 19 s on one shared H100.", "rev-vdW-DF2 force constants of an adsorbate by finite differences in our DFT code (99 atoms): 371 s on 16 vCPUs (AMD EPYC)."]}